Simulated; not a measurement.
{"formula": "Ca6Sn2ON", "space_group": "Fm-3m", "property": "electron–phonon coupling and superconductivity", "method": {"name": "Harmonic phonons and their coupling to the electrons by linear response in PBEsol, with spin–orbit coupling, and then the isotropic Eliashberg equations, with an assumed μ* of 0.13, the conventional value (arXiv:cond-mat/9604124), which we take at the phonons' root mean square energy", "program": "dft", "known_error": "In our tests on 11 heavy superconductors it gave 0.4 to 3.4 times the measured transition temperatures, and typically 0.8 times."}, "notes": ["The mesh of phonons stands for a supercell 14 Å wide. The electrons' smearing of 0.4 eV, with which the phonons were calculated, can hide a weak charge-density wave. For the sums over the Fermi surface, the phonons and their coupling were interpolated onto a much denser mesh.", "A transition temperature of zero means that none was found down to 0.1 K.", "It's in PBEsol since we don't run r²SCAN's linear response with spin–orbit coupling."], "caution": "Some of these results are doubtful; see the notes after them.", "structure": {"cell": {"a": 9.696}, "sites": [["Ca", "24e", 0.2522, 0, 0], ["Sn", "8c", 0.25, 0.25, 0.25], ["O", "4a", 0, 0, 0], ["N", "4b", 0.5, 0.5, 0.5]], "relaxed_in": "r²SCAN", "starting_structure": "a calculated one from the Materials Project"}, "values": {"electron_phonon_coupling_lambda": 0.22, "lambda_by_the_element_that_moves": {"Ca": 0.13, "Sn": 0.07, "O": 0.01, "N": 0.02}, "three_lowest_branches_share_of_lambda_percent": 23, "most_strongly_coupled_share_of_the_zone_that_gives_half_of_lambda_percent": 45, "superconducting_temperature_K": 0.0, "superconducting_temperature_at_other_mu_star_K": {"0.10": 0, "0.16": 0}, "superconducting_temperature_anisotropic_K": 0.0, "sommerfeld_coefficient_with_phonon_enhancement_mJ_per_K2_per_mol_of_formula_units": 14, "states_of_both_spins_at_fermi_level_per_eV_per_atom": 0.49, "plasma_energy_eV": 2.6, "root_mean_square_fermi_speed_1e6_m_per_s": 0.34, "coupling_weighted_logarithmic_mean_phonon_energy_meV": 17, "coupling_weighted_root_mean_square_phonon_energy_meV": 23, "lambda_times_mean_square_phonon_energy_meV2": 110, "phonon_energy_below_which_half_of_lambda_lies_meV": 17, "highest_phonon_energy_meV": 49}, "ground_state": {"method": "r²SCAN", "program": "dft", "energy_above_hull_meV_per_atom": 0, "magnetic_order": "none"}, "notes_on_the_results": {"notes": ["The values aren't for the structure given, but for the one to which it relaxes again in PBEsol without spin–orbit coupling, where its volume is 2.6% smaller.", "With an eighth of the points on the mesh for the Fermi surface, λ comes out 4% lower. The full mesh's density of states is within 3% of the converged one. The phonons' own mesh wasn't refined."]}, "run_times": {"this_property": ["PBEsol single point, 2 runs (10 atoms): 5 s (4×4×4 k-mesh) and 6 s (432 k-points) on 4 vCPUs (Intel Xeon).", "PBEsol relaxation (10 atoms, 6×6×6 k-mesh, 5 steps): 8 s on 4 vCPUs (Intel Xeon).", "PBEsol+SOC DFPT electron–phonon coupling with its ground state, Boltzmann resistivity and Eliashberg equations (10 atoms, 4×4×4 k-mesh, 2×2×2 q-mesh, 12×12×12 fine k- and q-mesh): 11 min on 60 vCPUs (Intel Xeon).", "Together these used 11 vCPU-hours."]}}